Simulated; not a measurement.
{"formula": "Mg2Ag5In2", "space_group": "Amm2", "property": "electric field gradients and quadrupole couplings", "method": {"name": "r²SCAN", "program": "dft", "known_error": "In our tests on 74 crystals, 83 quadrupole couplings of various elements lay typically 10% from the measured ones, and within 25% four times in five, though small ones can be far off."}, "notes": ["The gradients are for atoms at rest. Vzz is the tensor's principal value of largest size. A coupling is the size of eQVzz/h, for the isotope's tabulated quadrupole moment Q (Stone, IAEA, INDC(NDS)-0833, 2021). A site's number counts its element's sites in the structure's order.", "Spin–orbit coupling is left out, which can move the gradients at and beside In. In our tests it moved some heavy elements' by next to nothing, and Bi's in Bi₂Se₃ by over half."], "caution": "Some of these results are doubtful; see the notes after them.", "structure": {"cell": {"a": 8.613, "b": 4.742, "c": 8.257}, "sites": [["Mg", "4c", 0.3154, 0, 0], ["Ag", "2a", 0, 0, 0.0043], ["Ag", "4c", 0.1682, 0, 0.6686], ["Ag", "4c", 0.3366, 0, 0.3328], ["In", "2a", 0, 0, 0.3367], ["In", "2b", 0.5, 0, 0.6661]], "relaxed_in": "r²SCAN", "starting_structure": "a calculated one from the Alexandria database"}, "values": {"sites": {"Mg": {"Vzz_1e21_V_per_m2": 0.59, "asymmetry": 0.01, "isotope": "25Mg", "quadrupole_coupling_size_MHz": 2.86, "highest_NQR_line_MHz": 0.858}, "Ag1": {"Vzz_1e21_V_per_m2": 7.18, "asymmetry": 0.06}, "Ag2": {"Vzz_1e21_V_per_m2": -2.04, "asymmetry": 0.21}, "Ag3": {"Vzz_1e21_V_per_m2": -2.52, "asymmetry": 0.16}, "In1": {"Vzz_1e21_V_per_m2": 3.93, "asymmetry": 0.04, "Vzz_axis": "along a (towards a neighbouring Ag)", "isotope": "115In", "quadrupole_coupling_size_MHz": 73.3, "highest_NQR_line_MHz": 12.2}, "In2": {"Vzz_1e21_V_per_m2": -4.94, "asymmetry": 0.09, "Vzz_axis": "along a (towards a neighbouring Ag)", "isotope": "115In", "quadrupole_coupling_size_MHz": 92.3, "highest_NQR_line_MHz": 15.4}}}, "ground_state": {"method": "r²SCAN", "program": "dft", "energy_above_hull_meV_per_atom": 53, "magnetic_order": "none"}, "notes_on_the_results": {"notes": ["At In1, a coarser mesh of k-points changes the gradient by 5%.", "At In2, a coarser mesh of k-points changes the gradient by 6%.", "By Löwdin's projections, In1's p orbital along the axis of Vzz holds 1.05 electrons, and the two across it 1.04 each on average; In2's p orbital along the axis of Vzz holds 1.14 electrons, and the two across it 1.13 each on average. These counts move charge from anions to cations, so they compare only between sites with like neighbours, and to about 0.03 electron. In our tests an imbalance of under 0.2 electron followed the gradient poorly.", "At Mg, Ag1, Ag2 and Ag3, a coarser mesh of k-points may change the gradient by up to a quarter, or by 0.04 × 10²¹ V/m² where it is small.", "The remaining notes are on the crystal's structure and ground state.", "The crystal's relaxation moved far from the starting structure.", "The crystal's structure is within 0.1 Å of space group P-6m2."]}, "run_times": {"this_property": ["r²SCAN single point with electric field gradients, 2 runs (9 atoms): 20 s (1,200 k-points) and 37 s (2,592 k-points) on 16 vCPUs (AMD EPYC).", "r²SCAN single point (9 atoms, 540 k-points): 52 s on 4 vCPUs (AMD EPYC).", "Together these used 19 vCPU-minutes."]}}